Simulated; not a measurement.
{"formula": "TlTeF5", "space_group": "Pnma", "property": "electronic permittivity and Born charges", "method": {"name": "HSE06 perturbation theory, with the ions held, on the structure from r²SCAN+rVV10", "program": "dft", "known_error": "In our tests of HSE06 on 19 crystals without moments, the electronic permittivity was typically 2% from the measured one, and at worst 35% too low."}, "notes": ["The indices and the reflectance, at normal incidence, hold well below the gap and above the vibrations, and the polarisability is by Clausius and Mossotti's relation. A single permittivity is a mean over directions, and the single index and the reflectance follow from the mean electronic permittivity. The principal indices are listed lowest first, and the birefringence is their spread.", "Tensors have x along a and y in the plane of a and b, and a Born tensor is that of the atom at its site's listed position, with a row for each direction of the field. An element's sites are numbered in the structure's order.", "The structure's stability wasn't tested in HSE06.", "The values leave out spin–orbit coupling.", "The remaining notes are on the crystal's structure and ground state.", "Without spin–orbit coupling, the gap in r²SCAN+rVV10 of a halide of Tl or Pb is typically about 10% too narrow.", "With spin–orbit coupling a gap in r²SCAN+rVV10 is usually too narrow, so it needn't be nearer the real one than the gap without."], "values": {"electronic_permittivity": 2.71, "refractive_index": 1.65, "principal_refractive_indices": [1.624, 1.629, 1.689], "birefringence": 0.065, "reflectance_below_the_gap": 0.06, "electronic_polarisability_Å3_per_formula_unit": 10.1, "electronic_permittivity_tensor": [[2.64, 0, 0], [0, 2.85, 0], [0, 0, 2.65]], "born_charges_e": [{"site": "Tl", "mean": 1.74, "tensor": [[1.61, 0, -0.05], [0, 1.9, 0], [0.03, 0, 1.7]]}, {"site": "Te", "mean": 4.44, "tensor": [[4.12, 0, 0.61], [0, 5.05, 0], [0.34, 0, 4.15]]}, {"site": "F1", "mean": -1.09, "tensor": [[-1.24, 0, 0.41], [0, -0.95, 0], [0.45, 0, -1.08]]}, {"site": "F2", "mean": -1.31, "tensor": [[-1.28, -0.61, 0.31], [-0.72, -1.54, 0.36], [0.44, 0.46, -1.11]]}, {"site": "F3", "mean": -1.24, "tensor": [[-0.97, 0.36, 0.39], [0.2, -1.47, -0.86], [0.13, -0.71, -1.27]]}]}, "structure": {"cell": {"a": 16.563, "b": 6.104, "c": 4.615}, "sites": [["Tl", "4c", 0.0596, 0.25, 0.1858], ["Te", "4c", 0.3336, 0.25, 0.0358], ["F", "4c", 0.4262, 0.25, 0.7856], ["F", "8d", 0.0965, 0.5147, 0.7086], ["F", "8d", 0.1991, 0.5294, 0.2464]], "relaxed_in": "r²SCAN+rVV10", "starting_structure": "a measured one from the Crystallography Open Database"}, "ground_state": {"method": "r²SCAN+rVV10", "program": "dft", "energy_above_hull_meV_per_atom": 0, "magnetic_order": "none"}, "notes_on_the_results": {"notes": ["Light that passes straight through the layers has indices of 1.629 and 1.689, which differ by 0.061.", "The remaining notes are on the crystal's structure and ground state.", "Its volume ends 7% smaller than in the measured structure from which it began. The calculation leaves out thermal and zero-point expansion."]}, "run_times": {"this_property": ["HSE06 single point (28 atoms, 8 k-points): 22 s on 16 vCPUs (AMD EPYC).", "HSE06 DFPT permittivity and Born charges with their ground state (28 atoms, 8 k-points, further k-points of its own for the field's response): 2.1 min on 16 vCPUs (AMD EPYC).", "Together these used 39 vCPU-minutes."]}}